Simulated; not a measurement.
{"formula": "Ti7Bi2", "space_group": "P-62m", "property": "magnetic ordering temperature, exchange couplings and magnons", "method": {"name": "r²SCAN linear response, with a classical Monte Carlo", "program": "The DFT code and UppASD 6.0.2"}, "notes": ["The spins are turned slightly, with all the electrons free to relax, and the energy is mapped on E = −Σ J e·e over pairs of unit vectors, so a positive J favours parallel spins.", "The model leaves out anisotropy, which can hold a collinear order against a small gain.", "The Curie–Weiss temperature is much rougher than an ordering temperature, and can have the wrong sign where couplings compete.", "A coupling's neighbours are the number of such pairs that an atom of its first site has, on average.", "An element's sites are numbered as they come in the structure.", "The values leave out spin–orbit coupling."], "caution": "Some of these results are doubtful; see the notes after them.", "values": {"curie_temperature_K": null, "mean_field_temperature_K": null, "curie_weiss_temperature_K": -52, "model_keeps_the_order": false, "magnon_bandwidth_meV": null, "mean_spins_with_what_they_induce_μB": {"Ti2": 0.38, "Ti3": 0.38}, "chief_couplings": [{"pair": "Ti3–Ti3", "distance_Å": 3.04, "neighbours": 2, "spins": "67% opposed", "J_meV": -6.86}, {"pair": "Ti3–Ti3", "distance_Å": 3.69, "neighbours": 0.667, "spins": "parallel", "J_meV": -1.6}, {"pair": "Ti3–Ti3", "distance_Å": 3.69, "neighbours": 1.33, "spins": "parallel", "J_meV": -0.53}, {"pair": "Ti3–Ti3", "distance_Å": 4.78, "neighbours": 2.67, "spins": "opposed", "J_meV": -3.91}, {"pair": "Ti3–Ti3", "distance_Å": 4.78, "neighbours": 1.33, "spins": "parallel", "J_meV": -2.9}, {"pair": "Ti3–Ti3", "distance_Å": 6.2, "neighbours": 8, "spins": "67% opposed", "J_meV": -1.0}, {"pair": "Ti3–Ti3", "distance_Å": 7.38, "neighbours": 8, "spins": "parallel", "J_meV": {"from": 0.1, "to": 1.94}}, {"pair": "Ti2–Ti3", "distance_Å": 3.09, "neighbours": 4, "spins": "opposed", "J_meV": -4.22}, {"pair": "Ti2–Ti3", "distance_Å": 3.35, "neighbours": 2, "spins": "parallel", "J_meV": 6.19}, {"pair": "Ti2–Ti2", "distance_Å": 3.69, "neighbours": 2, "spins": "parallel", "J_meV": -3.74}]}, "structure": {"cell": {"a": 7.382, "c": 3.693}, "sites": [["Ti", "1a", 0, 0, 0], ["Ti", "3f", 0.384, 0, 0], ["Ti", "3g", 0.7621, 0, 0.5], ["Bi", "2d", "1/3", "2/3", 0.5]], "relaxed_in": "r²SCAN", "starting_structure": "a calculated one from the Open Quantum Materials Database"}, "ground_state": {"method": "r²SCAN", "program": "dft", "energy_above_hull_meV_per_atom": 90, "magnetic_order": "ferrimagnetic", "kind_of_order_is_decided_in_this_method": false}, "notes_on_the_results": {"notes": ["In this calculation it is a metal. The moment on Ti2 (0.26 μB) counts as induced, and not as a spin. Induced moments are by Hirshfeld's partitioning. The spins of some of Ti3 are given the atoms' own moments, by Hirshfeld's partitioning, since the DFT code's figure for the moment that turns with each is much smaller, or of the other sign. The magnons depend on that choice, and are rough.", "All of one atom's couplings add up to: Ti2 +41.5, Ti3 +31.6 meV. In such a sum each counts as positive where it favours this order. The model fades them out between 12 and 24 Å, and each sum is of the faded ones, though the chief couplings are given whole. Couplings that aren't listed change these sums markedly. Pairs that the crystal's symmetry relates have different couplings in this order, which no Heisenberg model on a rigid lattice would give. One cause may be that the order strains the cell, so that the pairs' lengths differ from those listed by up to 0.03 Å. The couplings are therefore averaged, and then add up to: Ti2 +41.5, Ti3 +31.2 meV. In the model, parallel spins lie 30 meV per spin above this order, with the structure held.", "Cooled in UppASD, the model ends in a spiral or canted state, 0.25 meV per spin below this order. That gain is 1.5% of the cooled state's energy. In that state the Ti3–Ti3 pairs at 3.04 Å that are parallel in this order have a mean cosine of +0.39, and the Ti3–Ti3 pairs at 4.78 Å that are parallel in this order have a mean cosine of +0.39. That is for the averaged couplings. With those that were calculated, a small turn lowers this order's energy markedly, so a canted state or another order may lie lower.", "In a classical Monte Carlo (UppASD) the cooled state orders at 121 K, against 150 K in mean field. Since that state isn't the collinear order that was calculated, neither of its temperatures is given as a value. Moments this small change their size as they turn, which the model leaves out, so the temperatures may be wrong by a factor of two or more. In a ferrimagnet the Curie–Weiss temperature describes only the susceptibility far above the transition, and says little about the transition itself.", "The response is on a k-mesh of 512 points, with a smearing of 0.1 eV.", "A metal's distant couplings converge slowly. In our test on 142 metals of up to 16 atoms, by the force theorem, a k-mesh 1.5 times as fine, with the couplings faded out by 36 Å, changed the mean-field temperature by a median 1%. It changed those stiffnesses and magnon speeds that we would give as values by a median 3%, and one in ten by over 14%, and it reversed the order's stability against small turns in 9 of the metals.", "The remaining notes are on the crystal's structure and ground state.", "DFT often gives a metal weak moments that the real one lacks, so this one's may not be real.", "In its magnetic order, a distortion shifts atoms by up to 0.02 Å, which is averaged out in the structure that is given."]}, "run_times": {"this_property": ["r²SCAN single point (9 atoms, 96 k-points, spin-polarised, light settings): 25 s on 4 vCPUs (Intel Xeon).", "r²SCAN single point with exchange couplings (9 atoms, 512 k-points, spin-polarised): 18 min on 16 vCPUs (Intel Xeon).", "UppASD, classical Heisenberg Monte Carlo temperature scan with the model's ground state (4 spins and 2,672 couplings per cell, supercells of some thousands of spins): 10 min on 2 vCPUs (Intel Xeon).", "Together these used 5.0 vCPU-hours."]}}